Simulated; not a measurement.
{"formula": "Co8IrS8", "space_group": "Fm-3m", "property": "electric field gradients and quadrupole couplings", "method": {"name": "r²SCAN", "program": "dft", "known_error": "In our tests on 74 crystals, none a known magnet or with a U, 83 quadrupole couplings lay typically 10% from the measured ones, but small ones can be far off, and in four salts with nearly degenerate d orbitals Fe's Mössbauer splittings were mostly 1.6 to 3 times too large."}, "notes": ["The gradients are for atoms at rest. Vzz is the tensor's principal value of largest size. A coupling is the size of eQVzz/h, for the isotope's tabulated quadrupole moment Q (Stone, IAEA, INDC(NDS)-0833, 2021). A site's number counts its element's sites in the structure's order.", "Spin–orbit coupling is left out, which can move the gradients at and beside Ir. In our tests it moved some heavy elements' by next to nothing, and Bi's in Bi₂Se₃ by over half.", "The gradients are those of the magnetic state, whose order, uneven filling of the orbitals or slight distortion can give a site a gradient or an asymmetry that the structure's symmetry forbids. Where it makes a site's atoms differ, the largest is given. An NQR line leaves out the hyperfine field of that order, which would split it."], "caution": "Some of these results are doubtful; see the notes after them.", "values": {"sites": {"Co": {"Vzz_1e21_V_per_m2": -3.24, "asymmetry": 0.14, "Vzz_axis": "along ⟨111⟩ (towards a neighbouring S)", "isotope": "59Co", "quadrupole_coupling_size_MHz": 32.9, "highest_NQR_line_MHz": 7.03}, "Ir": {"Vzz_1e21_V_per_m2": null}, "S1": {"Vzz_1e21_V_per_m2": -0.89, "asymmetry": 0.0, "isotope": "33S", "quadrupole_coupling_size_MHz": 1.49, "highest_NQR_line_MHz": 0.743}, "S2": {"Vzz_1e21_V_per_m2": 1.64, "asymmetry": 0.22, "isotope": "33S", "quadrupole_coupling_size_MHz": 2.75, "highest_NQR_line_MHz": 1.39}}}, "structure": {"cell": {"a": 9.816}, "sites": [["Co", "32f", 0.3741, 0.3741, 0.3741], ["Ir", "4a", 0, 0, 0], ["S", "8c", 0.25, 0.25, 0.25], ["S", "24e", 0.2429, 0, 0]], "relaxed_in": "r²SCAN", "starting_structure": "a guess, made by putting other elements into another crystal's structure, and relaxing or resizing it with learned potentials"}, "ground_state": {"method": "r²SCAN", "program": "dft", "energy_above_hull_meV_per_atom": 29, "magnetic_order": "antiferromagnetic", "kind_of_order_is_decided_in_this_method": false}, "notes_on_the_results": {"notes": ["In 10²¹ V/m², Vzz comes out as +0.85 (asymmetry 0.00) at Ir. That isn't given as a value, since this run lacks the harder PAW data that we use for that element.", "Among the atoms of Co, Vzz lies along 4 different directions.", "By Löwdin's projections, Co's d orbitals hold 7.97 electrons, and dxy + dx²−y² − (dxz + dyz)/2 − dz² is −0.09, with z along the axis of Vzz. These counts move charge from anions to cations, so they compare only between sites with like neighbours, and to about 0.03 electron. A positive imbalance makes Vzz more positive, but uneven p orbitals, which aren't counted, often outweigh it.", "At S1 and S2, a coarser mesh of k-points may change the gradient by up to a quarter, or by 0.04 × 10²¹ V/m² where it is small.", "The remaining notes are on the crystal's structure and ground state.", "The magnetic order is undecided, since the lowest states are too close to rank with confidence. DFT often gives a metal weak moments that the real one lacks, so this one's may not be real."]}, "run_times": {"this_property": ["r²SCAN single point with electric field gradients, 2 runs (17 atoms, spin-polarised): 62 s (7×7×7 k-mesh) and 1.7 min (9×9×9 k-mesh) on 16 vCPUs (AMD EPYC).", "r²SCAN single point (17 atoms, 7×7×7 k-mesh, spin-polarised): 69 s on 16 vCPUs (AMD EPYC).", "Together these used 62 vCPU-minutes."]}}